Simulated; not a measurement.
{"formula": "PtS", "space_group": "P4_2/mmc", "property": "relaxed structure and ground state", "method": {"name": "PBEsol", "program": "VASP 6.6.1", "in_general": "The crystal is relaxed with density functional theory in VASP, a plane-wave PAW code, using PBEsol, a GGA functional, with spin. DFT starts from a learned potential's guess (PET-MAD or PET-OMat) where that lies near the starting structure, and from the starting structure too where the guess goes far. A few collinear magnetic orders are tried wherever a moment survives, and the relaxation keeps the starting symmetry unless such an order lowers it. All this is at 0 K, for perfectly ordered crystals, without zero-point energy, spin–orbit coupling, a Hubbard U or long-range dispersion forces. VASP gives the energies, forces and stresses, and our own optimiser moves the atoms and the cell, with the stress corrected for the finite cutoff."}, "structure": {"cell": {"a": 3.477, "c": 6.069}, "sites": [["Pt", "2c", 0, 0.5, 0], ["S", "2e", 0, 0, 0.25]], "relaxed_in": "PBEsol", "starting_structure": "a measured one from the Crystallography Open Database", "before_relaxation": {"space_group": "P4_2/mmc", "cell": {"a": 3.47, "c": 6.1}, "sites": [["Pt", "2c", 0, 0.5, 0], ["S", "2e", 0, 0, 0.25]]}}, "values": {"volume_Å3_per_atom": 18.34, "density_g_per_cm3": 10.28, "formation_energy_eV_per_atom": -0.455, "band_gap_eV": 0.5, "least_direct_gap_eV": 0.5, "magnetic_order": "none"}, "measured": ["Measured at an unlisted temperature: a = 3.470 Å and c = 6.100 Å (Bannister, Mineralogical Magazine and Journal of the Mineralogical Society, 1932; COD 1011334). Cells that old were often given in kX units, and so may be 0.2% too short. The relaxed volume is 0.1% smaller."], "notes_on_the_results": {"notes": ["Relaxed PtS: space group P4_2/mmc, 4 atoms in the primitive cell, 18.34 Å³ per atom, 10.28 g/cm³", "Neighbours: Pt has 4 S at 2.31 Å [PtS₄ square, angles 82 to 98°]. S has 4 Pt at 2.31 Å. The shortest Pt–Pt distance is 3.48 Å.", "Formation energy: −0.455 eV per atom, from fcc Pt (space group Fm-3m) and orthorhombic S₈ (space group Fddd).", "Magnetism: no moments survive from a start with parallel spins.", "Band gap (PBEsol): 0.50 eV, direct, at M."]}, "run_times": {"this_calculation": ["VASP, PBEsol single point, 3 runs (4 atoms): from 14 s (288 k-points) to 18 s (64 k-points, spin-polarised, light settings) on 16 vCPUs, summing to 48 s.", "The learned potential PET-OMat, finite-difference Hessian to precondition DFT's relaxation (4 atoms): 10 s on 4 vCPUs (AMD EPYC).", "VASP, PBEsol relaxation (4 atoms, 128 k-points, 4 steps): 40 s on 16 vCPUs (AMD EPYC).", "VASP, PBEsol single point with band energies (4 atoms, 294 k-points, bands at 184 k-points): 19 s on 16 vCPUs (Intel Xeon).", "Together these used 29 vCPU-minutes."]}}